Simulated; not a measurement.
{"formula": "Ag3P2O7", "space_group": "Imma", "property": "altermagnetism and spin splitting", "method": {"name": "r²SCAN", "program": "dft", "known_error": "Its classing of a given order agreed with a second analysis for all 137 antiferromagnets in our tests, and r²SCAN overstated the largest splitting by 40% in the one metal that we set against photoemission (Yang et al., arXiv:2405.12575)."}, "notes": ["A mean splitting is over a k-mesh with points where symmetry allows no splitting, which in our tests made it typically 5% too low, and can hide most of a small one.", "The remaining notes are on the crystal's structure and ground state.", "r²SCAN can choose the wrong magnetic order, or give one to a crystal that really has none."], "caution": "The crystal's structure or ground state is in some doubt; see the notes after the results.", "values": {"is_altermagnet": true, "largest_spin_moment_within_a_sphere_μB": 0.39, "wave_type": "d", "mean_splitting_in_the_top_1_eV_of_filled_states_eV": 0.037, "mean_splitting_in_the_bottom_1_eV_of_empty_states_eV": 0.051, "largest_splitting_in_those_filled_states_eV": 0.361, "is_clearly_below_other_sorts_of_order": false, "best_other_order_less_best_altermagnet_meV_per_magnetic_atom": -4.4}, "structure": {"cell": {"a": 8.686, "b": 14.099, "c": 5.568}, "sites": [["Ag", "4c", 0.25, 0.25, 0.25], ["Ag", "8f", 0.2075, 0, 0], ["P", "8h", 0, 0.1461, 0.6132], ["O", "4e", 0, 0.25, 0.7358], ["O", "8h", 0, 0.0754, 0.8156], ["O", "16j", 0.1473, 0.139, 0.4618]], "relaxed_in": "r²SCAN", "starting_structure": "a calculated one from the Open Quantum Materials Database"}, "ground_state": {"method": "r²SCAN", "program": "dft", "energy_above_hull_meV_per_atom": 0, "magnetic_order": "antiferromagnetic"}, "notes_on_the_results": {"notes": ["These values belong to the calculated collinear order, which may well not be the real one, and another order would have others. With no atom moved, an order that alternates from cell to cell lies 4.4 meV per magnetic atom lower than the order that the search found.", "In the calculated order, spins are opposed in all of the Ag1–Ag1 pairs at 4.34 Å and in none at 5.57 Å. An element's sites are numbered as they come in the structure. The real crystal's pattern can be another.", "It is an altermagnet, of d-wave type. No translation or inversion takes one spin's atoms to the other's, but a twofold rotation does. So the two spins' bands are split, with a sign that changes across two surfaces through Γ. Of the orders that were searched, the best that isn't an altermagnet lies 1.5 meV per magnetic atom higher. That compares the best order of each sort on the structure and k-points of the search's rougher runs, and so leaves out what each gains by relaxing. An order that alternates from cell to cell is no altermagnet. For each of the 4 distinct ways to double the cell, the one that is most like this order was also run, with no atom moved from this order's own relaxed structure. The lowest of those, which alternates across the (010) planes, lies 4.4 meV per magnetic atom lower. The energy that is given for the best other order counts the lowest of the doubled cells too.", "The splittings leave out spin–orbit coupling, and are between each band and the same band of the other spin at its k-point. The largest splitting found in the top 1 eV of the filled states is 0.36 eV, between −0.36 and 0.00 eV from the valence top, at the zone-boundary point k = (0.5, 0, 0.5). Bands are paired in order of energy, which understates a splitting where they cross. Here k is in the reciprocal axes of the conventional cell.", "The remaining notes are on the crystal's structure and ground state.", "The crystal's relaxation began in space group C2/c with 24 atoms in the primitive cell, and ended within 0.03 Å of the higher symmetry of space group Imma.", "Without a U, the gap in r²SCAN of a compound with moments on an open d shell can be several times too narrow."]}, "run_times": {"this_property": ["r²SCAN single point, 5 runs (spin-polarised): from 23 s (24 atoms, 72 k-points) to 78 s (48 atoms, 36 k-points) on 16 vCPUs (AMD EPYC), summing to 4.0 min."]}}